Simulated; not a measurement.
{"material": "amorphous SiO₂/largely crystalline HfO₂ with an oxide layer of 75% Sc and 25% Gd", "family": "dipole layers between amorphous silica and largely crystalline hafnia", "design": {"dopant": "Sc", "codopant": "Gd", "share": 25}, "added_cations_1e14_per_cm2": {"Gd": 1.81, "Sc": 5.44}, "method": "Learned potentials made this structure. NEP89 quenched the two films, and PET-MAD relaxed them, and then, with every mass set to 25 u, melted the middle of the stack at 5000 K, held it at 3200 K for 4.5 ps, cooled it to 1400 K in 9 ps and then to 100 K, and relaxed it. r²SCAN in VASP at 420 eV (PAW, Γ point, dipole correction) then relaxed it for up to 12 steps, towards 0.12 eV/Å. Atoms tagged 0 stayed where the potentials put them, and those tagged 2 moved as one body. A threshold shift is the vacuum step of a blank, which is the same stack with a layer of HfO₂, less this stack's. The learned potential is poor for open 4f shells, so it melted Y in place of Gd, and only the DFT relaxation tells the two apart. There Gd is trivalent, with its 4f electrons held in the core, so their levels are left out of the gap. Our DFT code has no PAW file of Eu, Gd or Yb with 4f in the core, so VASP calculated these cells. The undoped ones are our DFT code's.", "check_against_measurements": "This method missed its check: for six elements, differences between mean shifts were 0.32 V off, where 0.25 was allowed and predicting no change gives 0.44. That supports a large change's direction, and not its size. The other quantities are unchecked. Measured with Gd alone, in other stacks: about −0.35 V from a cap of unknown dose, though +0.11 V without the gate's silicon overlayer (Caraveo-Frescas et al., Applied Physics Letters, 2012). Measured with Sc alone, in other stacks: −0.05 V for a whole film of its oxide, with fixed charge taken out (Adachi et al., ECS Transactions 11(4), 157, 2007).", "limits": "There is no silicon channel, gate metal or fixed charge, and the layer was put at the interface by hand. The potentials have no explicit long-range electrostatics. PET-MAD's energies favour large dipoles more than r²SCAN's do, so it probably exaggerates differences between layers. The slab's free faces can set its gap. The melt's height is fixed by an assumed volume for each oxide, which the added thickness mostly repeats.", "note": "This is one small glass. Its step scatters from glass to glass by 0.6 to 1.2 V, depending on the layer, so only the mean of many is a prediction. A state's shares are of its weight inside VASP's PAW spheres, and another division would give other shares.", "zero_of_the_shifts": "The blank only adds HfO₂ to HfO₂, which should shift nothing, yet its vacuum step lies 0.26 ± 0.05 V from that of the stack with no layer, for an unknown cause. So the zero of these shifts is unsure by about that much, and those from the blank were mostly more negative than the measured ones.", "threshold_shift_of_all_cells_V": {"mean": -0.302, "standard_error": 0.073, "cells": 128, "mean_from_the_stack_with_no_layer": -0.037}, "r2SCAN": {"vacuum_step_hafnia_less_silica_eV": -1.717, "slab_gap_eV": 4.012, "highest_filled_state_shares": {"O": 0.89, "Si": 0.0, "Hf": 0.05, "Sc": 0.01, "Gd": 0.06}, "lowest_empty_state_shares": {"O": 0.15, "Si": 0.0, "Hf": 0.83, "Sc": 0.02, "Gd": 0.0}, "threshold_shift_V": 0.021, "largest_force_left_eV_per_angstrom": 0.173, "dopants": {"Gd": {"effective_coordination_number": 5.23, "oxygen_bond_angstrom": 2.274, "share_of_its_oxygens_on_Si": 0.33, "share_of_its_oxygens_on_Hf": 0.75}, "Sc": {"effective_coordination_number": 4.57, "oxygen_bond_angstrom": 2.066, "share_of_its_oxygens_on_Si": 0.3, "share_of_its_oxygens_on_Hf": 0.61}}, "Si_O_Si_bridges": 42, "oxygens_on_one_Si": 12, "O_O_bonds": 0}, "structure_from_the_learned_potentials": {"cell_angstrom": [10.5, 10.5, 29.0], "elements": "O O O O O Si Si O O O O O O O Si O O Si O O O Si Si Si Si O O Si O O O Si O Si O O O O O O O Si O O O Si O Si O O Si Si O O Si O Si O O Si Si O O O Si O Si O O Si O Si O O O O Hf Hf O Hf Hf O O O O O O O O Hf O O Hf Hf O Hf O Hf Hf O O O Hf O Hf Hf O Hf O Hf O O O O Hf O Hf Hf O Hf O Hf O Hf O O O O O O O O O O O O O O O Hf Hf Hf O O Sc Sc O O Sc O Gd O O O O Gd O Sc O O O Sc Sc O", "tags": "00010000110000011110000101110100111110010010011010111110110100111001111021121221221111122221212221111121122211212212122211121112221211222121211211111111111111111111", "positions_angstrom": [[8.595, 2.858, 5.313], [7.49, 2.323, 7.624], [4.572, 2.184, 7.908], [4.669, 3.891, 12.175], [8.938, 7.068, 8.565], [7.246, 3.088, 6.215], [4.482, 1.883, 6.319], [7.182, 4.684, 6.497], [7.243, 3.773, 11.807], [4.631, 0.153, 9.634], [0.291, 10.341, 7.978], [3.583, 8.041, 5.862], [9.866, 8.601, 6.272], [5.073, 6.066, 6.426], [10.054, 2.414, 5.916], [9.752, 3.777, 11.632], [0.607, 6.079, 12.651], [4.493, 1.744, 9.466], [3.09, 2.12, 10.223], [5.875, 2.416, 5.635], [7.478, 7.368, 6.463], [3.532, 6.531, 6.466], [8.811, 2.454, 8.546], [5.576, 7.807, 11.199], [6.568, 6.095, 7.0], [8.538, 3.776, 9.391], [2.267, 9.719, 10.521], [2.344, 2.175, 11.653], [2.935, 6.519, 7.986], [3.662, 4.819, 9.791], [10.207, 0.818, 5.578], [3.209, 9.513, 6.449], [1.689, 3.673, 11.895], [0.905, 10.064, 11.315], [7.848, 9.975, 19.014], [0.839, 9.377, 12.755], [8.973, 1.148, 9.462], [2.65, 5.409, 5.652], [6.499, 6.269, 8.621], [5.711, 2.376, 10.31], [4.184, 0.282, 6.074], [2.167, 3.931, 6.193], [1.199, 5.588, 10.004], [8.343, 9.506, 8.091], [10.048, 2.59, 7.526], [7.688, 6.83, 9.617], [5.108, 0.778, 17.796], [9.527, 10.202, 8.988], [8.309, 5.9, 10.762], [0.786, 3.398, 5.49], [4.249, 5.204, 11.257], [0.809, 8.821, 14.286], [0.962, 1.221, 11.597], [5.517, 6.163, 11.268], [1.485, 5.316, 11.605], [2.064, 4.099, 7.827], [3.568, 9.44, 9.6], [4.343, 8.166, 10.184], [1.741, 9.798, 5.854], [8.465, 4.314, 10.907], [8.673, 8.107, 7.296], [3.147, 9.31, 8.052], [10.138, 9.615, 10.385], [2.801, 10.084, 17.136], [4.004, 0.461, 16.52], [3.262, 2.797, 5.788], [2.335, 5.307, 8.898], [6.999, 8.08, 10.416], [5.982, 1.823, 13.042], [5.94, 2.86, 11.835], [0.243, 6.053, 16.283], [0.245, 10.005, 6.388], [3.875, 2.707, 23.62], [10.382, 0.594, 17.909], [10.093, 4.404, 18.043], [1.433, 2.706, 23.68], [6.632, 9.452, 17.401], [2.583, 4.455, 23.255], [9.083, 7.955, 21.666], [8.892, 7.501, 16.136], [10.494, 6.205, 22.156], [9.124, 9.71, 23.616], [4.649, 6.234, 19.985], [7.876, 2.394, 19.218], [0.55, 10.069, 15.324], [10.343, 9.646, 20.023], [10.261, 4.33, 14.331], [9.123, 2.71, 23.619], [6.682, 2.707, 23.673], [2.582, 0.955, 23.254], [6.363, 0.958, 21.855], [5.04, 10.095, 15.622], [7.829, 4.457, 23.247], [3.867, 4.353, 19.426], [1.433, 9.704, 23.679], [10.496, 2.707, 22.15], [9.085, 0.964, 21.662], [9.451, 4.221, 16.111], [9.215, 0.957, 19.549], [5.093, 9.712, 20.033], [0.433, 2.614, 16.18], [9.972, 7.906, 14.528], [2.582, 7.954, 23.256], [2.917, 2.45, 18.675], [8.857, 4.191, 19.569], [5.244, 6.208, 22.146], [6.358, 4.458, 21.856], [7.829, 7.956, 23.248], [2.248, 4.912, 18.352], [9.776, 0.981, 15.942], [3.835, 0.958, 21.668], [8.216, 2.678, 16.312], [6.682, 6.208, 23.672], [3.876, 9.71, 23.626], [3.926, 0.958, 19.576], [3.834, 7.961, 21.669], [1.217, 9.558, 18.288], [7.832, 0.958, 23.246], [1.111, 0.956, 21.864], [10.498, 9.705, 22.149], [4.92, 4.589, 17.78], [6.159, 6.24, 17.176], [10.252, 2.67, 20.103], [5.245, 2.707, 22.147], [5.07, 2.718, 20.008], [2.118, 7.654, 18.679], [7.665, 7.618, 18.053], [1.109, 4.458, 21.869], [1.435, 6.205, 23.687], [3.878, 6.208, 23.623], [2.625, 4.304, 15.113], [6.683, 9.708, 23.674], [8.021, 5.724, 16.056], [2.561, 9.953, 19.719], [9.08, 4.463, 21.664], [3.831, 4.461, 21.666], [9.124, 6.206, 23.627], [7.334, 4.857, 18.48], [1.111, 7.952, 21.867], [3.929, 8.107, 19.517], [5.244, 9.708, 22.15], [0.733, 6.188, 18.253], [5.389, 8.395, 12.662], [6.36, 7.958, 21.857], [1.293, 5.84, 14.495], [2.18, 3.256, 16.858], [9.092, 1.568, 14.073], [6.989, 8.18, 15.803], [4.051, 3.003, 14.354], [5.722, 2.729, 15.529], [4.671, 8.081, 14.636], [2.141, 7.898, 14.592], [3.334, 1.806, 15.922], [7.874, 0.137, 16.231], [10.196, 8.116, 17.773], [6.364, 2.906, 17.689], [10.02, 6.234, 19.91], [10.359, 2.793, 13.1], [5.091, 8.008, 17.834], [2.996, 5.877, 12.025], [3.075, 1.831, 13.021], [8.912, 8.198, 19.531], [7.047, 1.535, 14.742], [5.118, 6.247, 15.544]]}, "structure_after_r2SCAN": {"cell_angstrom": [10.5, 10.5, 29.0], "elements": "O O O O O Si Si O O O O O O O Si O O Si O O O Si Si Si Si O O Si O O O Si O Si O O O O O O O Si O O O Si O Si O O Si Si O O Si O Si O O Si Si O O O Si O Si O O Si O Si O O O O Hf Hf O Hf Hf O O O O O O O O Hf O O Hf Hf O Hf O Hf Hf O O O Hf O Hf Hf O Hf O Hf O O O O Hf O Hf Hf O Hf O Hf O Hf O O O O O O O O O O O O O O O Hf Hf Hf O O Sc Sc O O Sc O Gd O O O O Gd O Sc O O O Sc Sc O", "tags": "00010000110000011110000101110100111110010010011010111110110100111001111021121221221111122221212221111121122211212212122211121112221211222121211211111111111111111111", "positions_angstrom": [[8.595, 2.858, 5.313], [7.49, 2.323, 7.624], [4.572, 2.184, 7.908], [4.697, 3.874, 12.177], [8.938, 7.068, 8.565], [7.246, 3.088, 6.215], [4.482, 1.883, 6.319], [7.182, 4.684, 6.497], [7.272, 3.758, 11.791], [4.613, 0.165, 9.663], [0.291, 10.341, 7.978], [3.583, 8.041, 5.862], [9.866, 8.601, 6.272], [5.073, 6.066, 6.426], [10.054, 2.414, 5.916], [9.794, 3.735, 11.542], [0.522, 6.067, 12.563], [4.475, 1.754, 9.453], [3.058, 2.126, 10.192], [5.875, 2.416, 5.635], [7.478, 7.368, 6.463], [3.532, 6.531, 6.466], [8.811, 2.454, 8.546], [5.566, 7.812, 11.16], [6.568, 6.095, 7.0], [8.527, 3.794, 9.36], [2.264, 9.688, 10.541], [2.322, 2.157, 11.624], [2.935, 6.519, 7.986], [3.653, 4.826, 9.806], [10.207, 0.818, 5.578], [3.209, 9.513, 6.449], [1.692, 3.655, 11.909], [0.889, 10.045, 11.307], [7.548, 9.901, 18.804], [0.787, 9.393, 12.766], [8.98, 1.151, 9.465], [2.65, 5.409, 5.652], [6.499, 6.269, 8.621], [5.694, 2.466, 10.217], [4.184, 0.282, 6.074], [2.167, 3.931, 6.193], [1.189, 5.575, 9.991], [8.343, 9.506, 8.091], [10.048, 2.59, 7.526], [7.692, 6.825, 9.618], [4.941, 0.736, 17.633], [9.527, 10.202, 8.988], [8.311, 5.9, 10.77], [0.786, 3.398, 5.49], [4.239, 5.194, 11.274], [0.641, 8.788, 14.266], [0.943, 1.202, 11.572], [5.494, 6.171, 11.288], [1.458, 5.283, 11.584], [2.064, 4.099, 7.827], [3.563, 9.439, 9.599], [4.341, 8.149, 10.134], [1.741, 9.798, 5.854], [8.486, 4.312, 10.884], [8.673, 8.107, 7.296], [3.147, 9.31, 8.052], [10.126, 9.591, 10.38], [2.65, 10.249, 17.293], [3.801, 0.47, 16.398], [3.262, 2.797, 5.788], [2.335, 5.307, 8.898], [7.001, 8.077, 10.407], [6.047, 1.653, 12.787], [5.964, 2.846, 11.756], [-0.105, 6.021, 16.132], [0.245, 10.005, 6.388], [3.539, 2.608, 23.381], [10.116, 0.558, 17.769], [9.872, 4.297, 17.835], [1.097, 2.608, 23.442], [6.337, 9.365, 17.207], [2.247, 4.357, 23.016], [8.747, 7.857, 21.427], [8.59, 7.453, 15.954], [10.158, 6.106, 21.917], [8.788, 9.612, 23.377], [4.352, 6.143, 19.782], [7.599, 2.34, 19.056], [0.472, 9.992, 15.379], [10.028, 9.566, 19.813], [9.983, 4.305, 14.193], [8.787, 2.612, 23.38], [6.346, 2.609, 23.434], [2.246, 0.857, 23.015], [6.026, 0.86, 21.616], [4.727, 9.992, 15.507], [7.493, 4.359, 23.008], [3.575, 4.242, 19.235], [1.097, 9.606, 23.44], [10.16, 2.609, 21.911], [8.749, 0.865, 21.424], [9.149, 4.159, 15.943], [8.89, 0.876, 19.349], [4.754, 9.604, 19.783], [0.188, 2.532, 15.918], [9.735, 7.969, 14.43], [2.246, 7.856, 23.017], [2.588, 2.396, 18.532], [8.614, 4.104, 19.35], [4.908, 6.11, 21.907], [6.022, 4.36, 21.617], [7.493, 7.858, 23.009], [1.975, 4.879, 18.187], [9.566, 0.882, 15.812], [3.499, 0.86, 21.43], [8.023, 2.532, 16.148], [6.346, 6.11, 23.433], [3.539, 9.612, 23.387], [3.545, 0.804, 19.319], [3.498, 7.863, 21.43], [0.912, 9.493, 18.155], [7.496, 0.86, 23.007], [0.775, 0.858, 21.626], [10.162, 9.607, 21.91], [4.65, 4.495, 17.61], [5.894, 6.126, 16.967], [9.958, 2.576, 19.885], [4.909, 2.609, 21.908], [4.731, 2.588, 19.796], [1.842, 7.606, 18.378], [7.373, 7.548, 17.822], [0.773, 4.36, 21.63], [1.099, 6.107, 23.448], [3.542, 6.11, 23.384], [2.348, 4.288, 15.033], [6.347, 9.61, 23.435], [7.748, 5.657, 15.852], [2.185, 9.806, 19.662], [8.744, 4.365, 21.425], [3.495, 4.363, 21.427], [8.788, 6.108, 23.388], [7.119, 4.786, 18.239], [0.774, 7.853, 21.628], [3.622, 7.991, 19.287], [4.908, 9.61, 21.911], [0.451, 6.127, 18.061], [5.341, 8.437, 12.599], [6.024, 7.86, 21.618], [1.058, 5.788, 14.434], [1.874, 3.193, 16.734], [8.974, 1.412, 13.923], [6.651, 8.064, 15.611], [3.889, 3.11, 14.283], [5.565, 2.628, 15.289], [4.456, 7.947, 14.483], [1.916, 7.8, 14.584], [3.15, 1.822, 15.814], [7.676, -0.046, 16.048], [9.891, 8.054, 17.608], [6.091, 2.797, 17.51], [9.734, 6.133, 19.699], [10.269, 2.707, 13.06], [4.805, 7.88, 17.616], [2.969, 5.843, 12.051], [3.082, 1.794, 12.971], [8.601, 8.118, 19.32], [6.913, 1.392, 14.531], [4.894, 6.024, 15.326]]}, "run_times": ["melt and quench of 2 cells with the learned potential PET-MAD, 64 runs (164 atoms): 2,049 to 6,253 s each on 4 vCPUs (AMD EPYC, Intel Xeon).", "r²SCAN relaxation in VASP, 128 runs (164 atoms): 1,185 to 4,456 s each on 16 vCPUs (AMD EPYC, Intel Xeon).", "HSE06 single point in VASP, 4 runs (164 atoms): 1,251 to 1,996 s each on 16 vCPUs (AMD EPYC, Intel Xeon)."]}